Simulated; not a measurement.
{"formula": "Li2NpSe3", "space_group": "Cmmm", "property": "electric field gradients and quadrupole couplings", "method": {"name": "r²SCAN", "program": "dft", "known_error": "In our tests on 74 crystals, none a known magnet or with a U, 83 quadrupole couplings lay typically 10% from the measured ones, but small ones can be far off, and in four salts with nearly degenerate d orbitals Fe's Mössbauer splittings were mostly 1.6 to 3 times too large."}, "notes": ["The gradients are for atoms at rest. Vzz is the tensor's principal value of largest size. A coupling is the size of eQVzz/h, for the isotope's tabulated quadrupole moment Q (Stone, IAEA, INDC(NDS)-0833, 2021). A site's number counts its element's sites in the structure's order.", "Spin–orbit coupling is left out, which can move the gradients at and beside Np. In our tests it moved some heavy elements' by next to nothing, and Bi's in Bi₂Se₃ by over half.", "The gradients are those of the magnetic state, whose order, uneven filling of the orbitals or slight distortion can give a site a gradient or an asymmetry that the structure's symmetry forbids. Where it makes a site's atoms differ, the largest is given. An NQR line leaves out the hyperfine field of that order, which would split it.", "The remaining notes are on the crystal's structure and ground state.", "A partly filled 5f shell has several states in r²SCAN, and a calculation can end in one that is up to 0.1 eV per atom above the lowest, with another gap and another ranking of the magnetic orders.", "The ground state's moments on neptunium are the spins alone, without the orbital moments that spin–orbit coupling brings. The real moments on neptunium, and their order, may be quite different, or they may vanish.", "r²SCAN puts the filled 5f levels of neptunium too high and the empty ones too low, so the real gap may be much wider than r²SCAN's.", "r²SCAN can choose the wrong magnetic order, or give one to a crystal that really has none."], "values": {"sites": {"Li": {"Vzz_1e21_V_per_m2": 0.047, "asymmetry": 0.22, "Vzz_axis": "along c", "isotope": "7Li", "quadrupole_coupling_size_MHz": 0.045, "highest_NQR_line_MHz": 0.023}, "Np": {"Vzz_1e21_V_per_m2": null}, "Se1": {"Vzz_1e21_V_per_m2": 1.53, "asymmetry": 0.05}, "Se2": {"Vzz_1e21_V_per_m2": -1.42, "asymmetry": 0.6}}}, "structure": {"cell": {"a": 5.666, "b": 12.508, "c": 4.189}, "sites": [["Li", "4i", 0, 0.1388, 0], ["Np", "2c", 0.5, 0, 0.5], ["Se", "2d", 0, 0, 0.5], ["Se", "4i", 0, 0.3502, 0]], "relaxed_in": "r²SCAN", "starting_structure": "a calculated one, made by putting other elements into a structure from the Materials Project or the Crystallography Open Database and relaxing it with the learned potential PET-OMat"}, "ground_state": {"method": "r²SCAN", "program": "dft", "energy_above_hull_meV_per_atom": 14, "magnetic_order": "antiferromagnetic"}, "notes_on_the_results": {"notes": ["In 10²¹ V/m², Vzz comes out as −17.3 (asymmetry 0.48) at Np. That isn't given as a value, since the f shell may be partly filled, and this calculation can't be relied on for which of its orbitals are filled.", "The remaining notes are on the crystal's structure and ground state.", "The crystal lies 14 meV per atom above another structure of this formula, one from Alexandria in space group Fddd."]}, "run_times": {"this_property": ["r²SCAN single point with electric field gradients (12 atoms, 140 k-points, spin-polarised): 59 s on 16 vCPUs (Intel Xeon)."]}}